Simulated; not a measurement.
{"formula": "InSbSe3", "space_group": "Cmc2_1", "property": "spontaneous polarisation and its reversal", "method": {"name": "r²SCAN+rVV10, by the Berry phase along a path from a relaxed non-polar structure, at 0 K", "program": "The DFT code, with our own scripts for that structure, the path, the branch and the barrier", "known_error": "The error of these figures isn't known, since our tests against measurement counted no such run."}, "notes": ["Of four far references that were found, DFT was given only the two that a learned potential, PET-OMat, chose after relaxing each itself. No value here is the potential's.", "References were sought only in the crystal's primitive cell. An antipolar order that needs a larger cell wasn't tried, and could lie far lower, even below the crystal.", "The search can miss a real ferroelectric, as in our tests it did NaNO₂, which reverses by turning its groups.", "The values leave out spin–orbit coupling."], "caution": "Some of these results are doubtful; see the notes after them.", "values": {"spontaneous_polarisation_μC_per_cm2": null, "switching_barrier_upper_bound_meV_per_atom": null, "polar_well_depth_upper_bound_meV_per_atom": null, "ideal_switching_field_upper_bound_MV_per_cm": null}, "structure": {"cell": {"a": 3.953, "b": 19.818, "c": 6.822}, "sites": [["In", "4a", 0, 0.1587, 0], ["Sb", "4a", 0, 0.3515, 0.0042], ["Se", "4a", 0, 0.0749, 0.6716], ["Se", "4a", 0, 0.2541, 0.3499], ["Se", "4a", 0, 0.4169, 0.6603]], "relaxed_in": "r²SCAN+rVV10", "starting_structure": "a calculated one from the Alexandria database"}, "ground_state": {"method": "r²SCAN+rVV10", "program": "dft", "energy_above_hull_meV_per_atom": 22, "magnetic_order": "none"}, "notes_on_the_results": {"notes": ["This run failed a check, so its figures are only in these notes, as calculated, and aren't given as values. The route that was found is so long and so high that it says little of the crystal's own polarisation.", "The polarisation came out as 51.9 μC/cm², along +c. The polarisation is the change from the reference, a non-polar structure halfway to the reversed crystal, on the one branch that the Berry phase follows over 11 points of a path from there to the crystal, which are interpolated and not relaxed. It is the charge that this route carries, and one that moves other atoms, or turns whole molecules, can give another size or the opposite sign.", "Relaxed with its symmetry held, the reference has space group C2/c, and came out 186 meV per atom above the crystal.", "With its own axes and origin, it has a = 4.193 Å, b = 20.873 Å, c = 7.045 Å and beta = 98.64°, with In at 4e (0, 0.1526, 0.25), Sb at 4e (0, 0.3458, 0.25), Se at 4e (0, 0.7282, 0.25) and Se at 8f (0.2247, 0.0725, 0.5216).", "From the reference to the crystal, the crystal's sites move along the polarisation by In +0.72, Sb +0.75, Se1 +0.34, Se2 −0.30 and Se3 −0.04 Å, measured from the mean of the Se atoms. The largest shift in any direction is 1.01 Å, of Sb.", "Barrier to reversal: 186 meV per atom, since the reference is the top of the path. Another route could be easier.", "Ideal switching field: 33.6 MV/cm, from the path's steepest slope of the energy against the polarisation, with the whole crystal turning over at once. Real crystals switch at far lower fields, by moving the walls between domains, if they don't break down first.", "The path has a gap at every point that was calculated, and the reference's is 0.60 eV.", "Another reference, in space group C2/m, lies 8.9 meV per atom above the crystal, so the polar well is at most that deep. It gives no polarisation, since it has no gap, or one under 0.15 eV, in r²SCAN+rVV10 (whose gaps are usually too narrow).", "The search found only far references, which take a large shear, or a shift of over 1.2 Å for some atom or 0.56 Å as a root mean square. A real crystal may well not switch by so long a route.", "The remaining notes are on the crystal's structure and ground state.", "The crystal lies 22 meV per atom above another structure of this formula, one from the Materials Project in space group Pnma.", "In r²SCAN+rVV10, a gap as narrow as this crystal's is often half the real one, or less."]}, "run_times": {"this_property": ["The learned potential PET-OMat, screening of polarisation-switching paths (10 atoms, 4 paths): 19 s on 4 vCPUs (Intel Xeon).", "r²SCAN+rVV10 relaxation, 6 runs (10 atoms): from 9 s (135 k-points, 2 steps) to 27 s (400 k-points, 5 steps) on 16 vCPUs, summing to 1.8 min.", "r²SCAN+rVV10 single point with band energies, 3 runs (10 atoms, 108 k-points): from 10 s (bands at 34 k-points) to 11 s (bands at 53 k-points) on 16 vCPUs, summing to 32 s.", "r²SCAN+rVV10 single point with Berry-phase polarisation, 10 runs (10 atoms, 196 k-points): 10 to 29 s each on 16 vCPUs, summing to 2.5 min.", "r²SCAN+rVV10 single point with Berry-phase polarisation (10 atoms, 196 k-points): 33 s on 4 vCPUs (AMD EPYC).", "Together these used 80 vCPU-minutes."]}}